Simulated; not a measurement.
{"material": "P4/nmm BiOCl(001) on Fm-3m Pt(100)", "what": "A dielectric film's permittivity, and the inverse capacitance of its ideal interface, calculated in r²SCAN+rVV10", "check_against_measurements": "The interface capacitance from this method failed its check against measurements, so it is only an ideal, abrupt interface's and shouldn't be taken for a real device's. On six measured capacitors it did worse than guessing, being about 60 m²/F too low for two of amorphous Al₂O₃, for which sapphire stood in, and from 7 too low to 9 too high for the others. The permittivities were far better than guessing, but also missed the bars that were set beforehand: the static one through a few crystals with soft modes, and the electronic one narrowly.", "cell": {"method": "Both lattices are from r²SCAN+rVV10 in VASP, and the electrode is strained to fit the film. This is the pair's smallest fit, whose faces needn't be those that would grow. The learned potential PET-MAD, with D3's dispersion, relaxed 32 placings and chose the endings and how the two lie. r²SCAN+rVV10 in our DFT code then relaxed the stack to 0.01 eV/Å, within any symmetry that it nearly had, and with the electrode's last 3 Å held where that potential left it. The DFT runs have no spin. It wasn't searched for unstable modes, and nothing tests whether the two would react.", "film": {"bulk_lattice_lengths_A": [3.893, 3.893, 7.352], "atoms": 30, "thickness_between_outer_atoms_A": 34.6, "plane_at_the_interface_before_relaxing": "1 Cl"}, "electrode": {"bulk_lattice_lengths_A": [3.935, 3.935, 3.935], "atoms": 10, "thickness_between_outer_atoms_A": 7.9, "plane_at_the_interface_before_relaxing": "2 Pt", "strain_in_the_plane": "−1.1% and −1.1%"}, "shortest_distance_across": "2.39 Å, from the electrode's Pt to the film's Cl"}, "with_frozen_ions": {"method": "r²SCAN+rVV10, with electrons and then holes drawn in by a charged sheet over the film. The ions are frozen.", "program": "our DFT code", "no_value": "The gate changed the filling of the film's own levels by more than our limit, which is 2% of the added carriers, with both electrons and holes. That says nothing of a real stack's leakage, since this functional's gaps are too narrow and the levels may belong to the film's cut faces."}, "bulk_crystal": {"method": "The dielectric response of the film's bulk crystal in r²SCAN+rVV10, along the film's normal, at 0 K and in a fixed cell", "program": "our DFT code", "known_error": "Against measurements, the electronic value was 5% too high on average (41 crystals). The static one was a median of 5% off (43), but up to 60% too high where a mode is soft, and over three times too high in rutile.", "pressure_at_this_lattice_GPa": -0.1, "static_permittivity": 11.8, "electronic_permittivity": 4.77}, "structure": {"about": "As relaxed above. The first 30 atoms are the film's.", "cell_in_the_plane_A": [[3.893, 0.0], [0.0, 3.893]], "symbols": "Cl Bi O O Bi Cl Cl Bi O O Bi Cl Cl Bi O O Bi Cl Cl Bi O O Bi Cl Cl Bi O O Bi Cl Pt Pt Pt Pt Pt Pt Pt Pt Pt Pt", "positions_A": "2.21 0.01 50.86; 4.16 1.95 49.49; 4.16 0.01 48.24; 2.21 1.95 48.24; 2.21 0.01 46.99; 0.26 1.95 45.66; 2.21 0.01 43.46; 0.26 1.95 42.13; 0.26 0.01 40.88; 2.21 1.95 40.88; 2.21 0.01 39.63; 0.26 1.95 38.29; 2.21 0.01 36.10; 0.26 1.95 34.77; 0.26 0.01 33.52; 2.21 1.95 33.52; 2.21 0.01 32.27; 0.26 1.95 30.94; 2.21 0.01 28.74; 0.26 1.95 27.41; 0.26 0.01 26.16; 2.21 1.95 26.16; 2.21 0.01 24.91; 0.26 1.95 23.58; 2.21 0.01 21.39; 4.16 1.95 20.06; 0.26 3.90 18.80; 2.21 1.95 18.80; 2.21 3.90 17.55; 4.16 1.95 16.30; 0.26 1.95 6.00; 0.26 0.01 7.95; 0.26 1.95 9.90; 0.26 0.01 11.89; 0.26 1.95 13.90; 2.21 0.01 6.00; 2.21 1.95 7.95; 2.21 0.01 9.93; 2.21 1.95 11.89; 2.21 0.01 13.83"}, "run_times": ["structure search with the learned potential PET-MAD and D3 (40 atoms): 90 s on 16 vCPUs (AMD EPYC).", "r²SCAN+rVV10 relaxation of the stack in our DFT code (40 atoms): 187 s on 16 vCPUs (AMD EPYC).", "r²SCAN+rVV10 gating of the stack with frozen ions in our DFT code, 2 runs (40 atoms): 155 to 249 s each on 16 vCPUs (AMD EPYC).", "r²SCAN+rVV10 dielectric response of the bulk crystal in our DFT code (6 atoms): 39 s on 16 vCPUs (AMD EPYC)."]}